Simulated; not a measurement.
{"formula": "BaFeF5", "space_group": "P2_1/c", "property": "magnetic ground state among collinear orders", "method": {"name": "r²SCAN+U (U = 2.5 eV on Fe)", "program": "dft", "known_error": "On oxides and halides with a U in our tests, it told rightly whether a magnet has a net moment or is an antiferromagnet in 158 of 184, missed measured ordered moments by 0.3 μB on average, and gave an order to 10 of 11 that really have none. Its competing phases and elements may have used one too. Put on one zero, their energies agreed within 0.13 meV per atom in nine of ten, but about one magnetic run in fifty ended in another state."}, "notes": ["The moments are spins alone, and a site's is that within a sphere whose radius is about 0.4 of its atom's shortest bond.", "A label such as Fe1 counts that element's sites, in the structure's order.", "In our tests on five chlorides and bromides, the gap in r²SCAN with a U was up to 1.5 eV too narrow. We have tested no fluoride, whose gap may be several eV too narrow."], "caution": "Some of these results are doubtful; see the notes after them.", "values": {"magnetic_order": "ferrimagnetic", "kind_of_order_is_decided_in_this_method": true, "net_moment_μB_per_formula_unit": 0.0, "site_moments_μB": {"Fe1": 4.05, "Fe2": -4.05, "F1": 0.11, "F2": -0.1, "F3": -0.08, "F4": -0.1, "F5": 0.1, "F6": 0.11, "F8": 0.1, "F10": -0.1}, "list_of_orders": [{"order": "the ground state's order (spins opposed in all of the Fe1–Fe2 pairs at 3.72 Å, all at 3.81 Å, none of the Fe2–Fe2 pairs at 5.17 Å and none of the Fe1–Fe1 pairs at 5.56 Å)", "energy_meV_per_magnetic_atom": -29}, {"order": "spins opposed in all of the Fe1–Fe2 pairs at 3.72 Å, all at 3.81 Å, none of the Fe2–Fe2 pairs at 5.17 Å and all of the Fe1–Fe1 pairs at 5.56 Å", "energy_meV_per_magnetic_atom": -29}, {"order": "spins opposed in all of the Fe1–Fe2 pairs at 3.72 Å, all at 3.81 Å, all of the Fe2–Fe2 pairs at 5.17 Å and all of the Fe1–Fe1 pairs at 5.56 Å", "energy_meV_per_magnetic_atom": -28}, {"order": "parallel spins", "energy_meV_per_magnetic_atom": 0}]}, "structure": {"cell": {"a": 9.549, "b": 7.926, "c": 14.385, "beta": 128.03}, "sites": [["Ba", "4e", 0.1668, 0.2133, 0.3547], ["Ba", "4e", 0.2747, 0.7158, 0.5448], ["Fe", "4e", 0.2877, 0.2074, 0.6595], ["Fe", "4e", 0.3099, 0.6914, 0.3156], ["F", "4e", 0.0674, 0.2142, 0.6339], ["F", "4e", 0.1221, 0.7239, 0.1507], ["F", "4e", 0.155, 0.5558, 0.333], ["F", "4e", 0.2144, 0.6202, 0.8467], ["F", "4e", 0.2296, 0.0464, 0.5418], ["F", "4e", 0.2288, 0.1156, 0.0508], ["F", "4e", 0.3768, 0.0206, 0.7807], ["F", "4e", 0.3888, 0.1553, 0.2969], ["F", "4e", 0.4623, 0.6957, 0.7877], ["F", "4e", 0.4963, 0.6845, 0.4816]], "relaxed_in": "r²SCAN+U (U = 2.5 eV on Fe)", "starting_structure": "a measured one from the Crystallography Open Database"}, "ground_state": {"method": "r²SCAN+U", "program": "dft", "energy_above_hull_meV_per_atom": 0}, "notes_on_the_results": {"notes": ["By their coarse meshes of k-points, the list's energies can be several meV off.", "Its opposed Fe moments are equal, as in an antiferromagnet, and it counts as ferrimagnetic only because no symmetry relates their sites. Spins are opposed in all of the Fe1–Fe2 pairs at 3.72 Å and in all at 3.81 Å. The pairs that F bridges at over 140° are Fe–F–Fe at 3.81 Å (144°), all opposed.", "This is the lowest state found from 54 collinear starts. The list's distances and energies, per Fe, are from rougher runs with fewer k-points, on the structure relaxed from parallel spins. With the two compared states relaxed and with the full k-points, this state lies 30 meV per Fe below parallel spins. The list leaves out further states, from −28 up."]}}